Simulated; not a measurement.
{"title": "The residual resistivity of TiSi2 (C54) with Al on sites of Si, 11.9 for each 100 of all its sites, which is 18% of its Si sites", "composition, at.%": {"Ti": 33.3, "Si": 54.8, "Al": 11.9}, "the perfect crystal": "TiSi2 (C54), Fddd (70)", "series": ["The residual resistivity of TiSi2 (C54) with Al on sites of Si", "The residual resistivity of TiSi2 (C54) with defects, about 12 for each 100 of all the crystal's sites", "The residual resistivity of silicides with Al on sites of Si, about 12 for each 100 of all the crystal's sites"], "method": "The Kubo–Greenwood formula, summed by our own script on the levels and velocities of plane-wave PAW DFT in VASP 6.6.1, in r²SCAN, PBEsol and LDA, all on structures that PBEsol relaxed at 400 eV on 2×2×2 k-points. Each method has one self-consistent run on each cell, on 8 other inequivalent k-points, at 400 eV, with a Gaussian smearing of 0.1 eV and the PBE PAW datasets Al, Si and Ti_pv. The runs have no spin, and no moments were tried. A periodic cell conducts perfectly by itself, so each one's conductivity, as a mean over directions, was summed with an added scattering rate η of 0.1 to 0.5 eV (a Lorentzian's half width), and fitted to 1/(ρ + aη) + cη. The result is the cells' mean ρ, and the extrapolation is our own. The atoms are at rest, so it leaves out phonons, as well as grain boundaries, surfaces, spin–orbit coupling and localisation beyond the cell.", "structures found by": "Three supercells of different shapes each had 70 Ti and 140 Si sites. In each, 25 random Si atoms were replaced by Al. Each cell was shaken and relaxed on the learned potential PET-MAD, and PBEsol then relaxed its atoms and its cell. The disorder is frozen in, and wasn't annealed. We didn't calculate whether the crystal would hold so much, or would hold it in this form, so a real film may instead have other defects, clusters or a second phase.", "our tests": "We compared about 680 of our results with about 3 defects for each 100 sites, in PBEsol, with the dilute limit by another method and program, which they needn't match exactly. In hosts with ample carriers, about 530 defects with no spin gave a median of 0.99 times that limit, with four fifths between 0.78 and 1.22 times, and all between 0.3 and 2.5. Another 70 weak scatterers, whose limit is under 5 µΩ·cm, gave 0.8 to 2.3 times, and 34 that were run with spin 0.2 to 1.9. In semimetals and other hosts with few carriers, 46 gave 0.1 to 3.3 times. That leaves out the cases that we call unresolved and ten whose guests lay in another place, and no larger amount was compared. The functionals share these errors, so their spread is no bound on them.", "lab check": "This method narrowly passed its lab check on crystals. r²SCAN (or PBEsol, for three with moments) was off by a factor of 1.32 on average, where our limit for passing is 1.35, against the measured residual resistivities of 21 crystals with 2 to 26% of vacancies or solutes. It gave 0.6 to 1.3 times the measured value, but 3.5 times for one nitride whose perfect crystal is unstable. It put in the right order all ten pairs that differ only in amount, and whose measured values differ by over 20%. None had interstitials or exchanged atoms, and none was of NiAl, TiN, Ru, Mo, Rh or Ir.", "results": {"r²SCAN": {"the residual resistivity, in µΩ·cm": 29.4, "the same from each cell alone, µΩ·cm": [24.7, 34.0, 29.6], "the same from η of 0.2 to 0.6 eV, µΩ·cm": 32.0, "the same for the perfect crystal, which should give zero, µΩ·cm": 1.1, "states at the Fermi level, per eV and atom": 0.46, "the perfect crystal's states there": 0.36}, "PBEsol": {"the residual resistivity, in µΩ·cm": 29.5, "the same from each cell alone, µΩ·cm": [25.0, 34.0, 29.5], "the same from η of 0.2 to 0.6 eV, µΩ·cm": 32.4, "the same for the perfect crystal, which should give zero, µΩ·cm": 1.4, "states at the Fermi level, per eV and atom": 0.5, "the perfect crystal's states there": 0.39}, "LDA": {"the residual resistivity, in µΩ·cm": 29.9, "the same from each cell alone, µΩ·cm": [25.3, 34.5, 29.9], "the same from η of 0.2 to 0.6 eV, µΩ·cm": 32.9, "the same for the perfect crystal, which should give zero, µΩ·cm": 1.4, "states at the Fermi level, per eV and atom": 0.5, "the perfect crystal's states there": 0.4}}, "the methods' range, as % of their mean": 2, "the resistivity over the number of defects for each 100 of all the sites, µΩ·cm": {"r²SCAN": 2.5, "PBEsol": 2.5, "LDA": 2.5}, "each element's rough share of the states at the Fermi level within the atoms' spheres, in r²SCAN, %": {"Ti": 84, "Si": 13, "Al": 3}, "the relaxed cells, in PBEsol": {"density, g/cm³": 4.03, "the perfect crystal's density, g/cm³": 4.18, "swelling over the perfect crystal with as many sites, % by volume (unsure by 0.5 points or more)": 3.3, "the largest principal strain of any cell against the perfect crystal, at equal volumes, % (unsure by up to 2 points)": 0.3, "rms move of the atoms from their sites, Å": 0.07, "shortest and typical distance from an atom of the first element to the nearest of the second, Å": {"Al–Al": [2.61, 2.83], "Al–Ti": [2.55, 2.61], "Al–Si": [2.52, 2.57], "Ti–Ti": [3.01, 3.13], "Ti–Si": [2.48, 2.53], "Si–Si": [2.48, 2.53]}}, "the first cell": {"vectors, Å": [[-4.806, -12.355, 4.3], [4.82, 4.123, 12.931], [-12.027, 8.243, 4.303]], "atoms, Å": [["Al", -1.18, 0.7, 6.41], ["Al", -3.6, -7.5, 10.81], ["Al", -1.21, -3.41, 10.8], ["Al", 1.19, -0.64, 15.12], ["Al", -6.01, 3.42, 6.45], ["Al", -9.63, -5.53, 12.94], ["Al", -8.4, -4.79, 10.72], ["Al", -4.79, -2.76, 12.93], ["Al", -3.58, 0.72, 10.73], ["Al", -7.23, -1.33, 4.3], ["Al", -8.39, -8.89, 6.47], ["Al", -8.37, 0.76, 10.75], ["Al", -6.03, 0.7, 15.1], ["Al", -3.58, 4.79, 15.11], ["Al", -7.26, 2.67, 8.66], ["Al", -13.24, 0.69, 10.78], ["Al", -10.83, 4.8, 10.77], ["Al", -10.85, 7.54, 10.7], ["Al", -7.24, 9.6, 12.92], ["Al", -10.8, 0.7, 15.09], ["Al", -9.63, 6.86, 17.22], ["Al", -8.38, 7.61, 15.02], ["Al", -7.18, 11.0, 17.26], ["Al", -9.62, 5.51, 4.31], ["Al", -13.21, -0.67, 6.44], ["Si", -15.63, -3.44, 10.71], ["Si", -3.57, -8.92, 6.48], ["Si", -14.43, -2.82, 12.91], ["Si", -2.39, -5.56, 8.64], ["Si", -3.64, -3.4, 6.48], ["Si", -3.59, -0.68, 6.44], ["Si", -2.42, -2.81, 8.6], ["Si", -2.38, 2.68, 8.63], ["Si", -1.17, 3.44, 6.52], ["Si", 0.02, 1.31, 8.62], ["Si", -4.78, -5.52, 12.91], ["Si", -3.58, -4.77, 10.81], ["Si", -2.39, -6.89, 12.99], ["Si", -2.43, -1.38, 12.87], ["Si", -1.23, -0.68, 10.73], ["Si", 0.05, -2.7, 12.97], ["Si", 0.01, 2.79, 12.94], ["Si", 1.25, 0.66, 10.77], ["Si", 1.22, 3.42, 10.79], ["Si", 2.44, 1.36, 12.95], ["Si", -2.37, -5.47, 17.23], ["Si", -1.18, -7.52, 15.13], ["Si", -1.18, -4.8, 15.12], ["Si", -4.8, -10.97, 4.31], ["Si", -4.82, -5.47, 4.32], ["Si", 1.27, -3.39, 15.06], ["Si", -2.4, -6.84, 4.28], ["Si", -2.39, -1.3, 4.3], ["Si", -1.24, -3.41, 2.18], ["Si", -1.23, -0.69, 2.15], ["Si", -12.03, 5.54, 8.63], ["Si", -4.8, -9.59, 8.66], ["Si", -6.04, 0.67, 6.44], ["Si", -4.87, 1.37, 8.58], ["Si", -3.66, 4.82, 6.51], ["Si", -2.44, 5.5, 8.63], ["Si", -7.16, -1.31, 12.93], ["Si", -6.03, -3.42, 10.76], ["Si", -5.97, -0.67, 10.78], ["Si", -4.77, 2.76, 12.96], ["Si", -3.56, 3.42, 10.8], ["Si", -2.38, 1.36, 12.92], ["Si", -2.41, 6.87, 12.96], ["Si", -1.18, 4.84, 10.78], ["Si", -5.99, -4.82, 15.07], ["Si", 0.03, 5.51, 12.94], ["Si", -4.83, -1.33, 17.2], ["Si", -3.59, -3.41, 15.11], ["Si", -3.66, -0.73, 15.04], ["Si", -2.41, -2.8, 17.25], ["Si", -1.2, 0.72, 15.08], ["Si", -1.21, 3.45, 15.05], ["Si", -4.84, -2.75, 4.3], ["Si", -4.8, 2.77, 4.31], ["Si", -3.6, 0.73, 2.15], ["Si", -2.43, 1.42, 4.26], ["Si", -7.2, -5.47, 8.57], ["Si", -6.03, -7.54, 6.49], ["Si", -6.01, -4.83, 6.45], ["Si", -4.81, -6.89, 8.6], ["Si", -4.79, -1.33, 8.61], ["Si", -8.35, 4.76, 6.46], ["Si", -8.44, 7.49, 6.41], ["Si", -7.15, 5.44, 8.56], ["Si", -12.02, -1.33, 12.89], ["Si", -10.77, -3.43, 10.73], ["Si", -10.81, -0.68, 10.76], ["Si", -9.58, -2.81, 12.87], ["Si", -9.63, 2.7, 12.91], ["Si", -8.45, 3.46, 10.8], ["Si", -7.21, 1.38, 12.94], ["Si", -7.2, 6.87, 12.89], ["Si", -5.98, 4.83, 10.76], ["Si", -6.03, 7.56, 10.8], ["Si", -4.8, 5.5, 12.92], ["Si", -9.69, -1.35, 17.18], ["Si", -8.43, -3.44, 15.06], ["Si", -8.42, -0.66, 15.08], ["Si", -7.22, -2.79, 17.22], ["Si", -7.17, 2.71, 17.2], ["Si", -5.97, 3.45, 15.1], ["Si", -4.76, 1.39, 17.24], ["Si", -9.61, 2.75, 4.27], ["Si", -3.62, 7.59, 15.09], ["Si", -7.17, 1.43, 4.33], ["Si", -12.06, -5.47, 8.54], ["Si", -10.78, -7.53, 6.42], ["Si", -10.82, -4.82, 6.43], ["Si", -9.59, -6.87, 8.59], ["Si", -9.6, -1.32, 8.62], ["Si", -8.39, -3.38, 6.41], ["Si", -8.43, -0.71, 6.48], ["Si", -7.22, -2.82, 8.63], ["Si", -1.19, -4.82, 6.49], ["Si", -12.02, 1.33, 12.94], ["Si", -0.04, -1.41, 8.58], ["Si", -9.61, 5.56, 12.91], ["Si", 2.42, 2.78, 8.62], ["Si", -8.44, 8.9, 10.72], ["Si", -13.18, -0.69, 15.11], ["Si", 0.0, -5.46, 12.92], ["Si", -10.86, 3.45, 15.06], ["Si", -9.59, 1.37, 17.27], ["Si", -8.44, 4.86, 15.07], ["Si", -7.28, 5.49, 17.23], ["Si", -6.06, 8.95, 15.11], ["Si", -10.8, -0.72, 19.38], ["Si", -14.41, -1.29, 8.65], ["Si", -8.41, 0.72, 19.37], ["Si", -12.02, -2.72, 8.58], ["Si", -12.01, 2.79, 8.66], ["Si", -10.86, 0.7, 6.48], ["Si", -10.79, 3.44, 6.46], ["Si", -9.6, 1.37, 8.58], ["Si", -9.59, 6.85, 8.6], ["Ti", -1.2, -6.19, 10.8], ["Ti", -2.4, -8.31, 8.65], ["Ti", -1.13, 2.08, 10.78], ["Ti", -2.41, -0.05, 8.57], ["Ti", -3.59, -6.16, 15.09], ["Ti", -0.02, 4.1, 8.69], ["Ti", -1.24, -2.05, 15.1], ["Ti", -2.39, -4.15, 13.0], ["Ti", -3.62, -1.99, 2.16], ["Ti", -0.06, 0.05, 12.87], ["Ti", -5.96, -10.29, 6.45], ["Ti", 2.39, 4.13, 12.94], ["Ti", -3.64, -6.15, 6.46], ["Ti", -4.8, -8.22, 4.32], ["Ti", -1.28, -2.12, 6.44], ["Ti", -2.39, -4.07, 4.38], ["Ti", 1.26, 2.08, 6.47], ["Ti", 0.0, 0.03, 4.19], ["Ti", -3.57, 6.16, 10.83], ["Ti", -4.74, 4.05, 8.69], ["Ti", -6.04, -2.11, 15.12], ["Ti", -7.18, -4.11, 12.96], ["Ti", -3.59, 2.0, 15.04], ["Ti", -4.79, 0.06, 12.92], ["Ti", -1.18, 6.21, 15.08], ["Ti", -2.36, 4.14, 12.89], ["Ti", -8.42, -6.11, 6.42], ["Ti", -4.83, -4.1, 17.19], ["Ti", -6.0, -2.06, 6.51], ["Ti", -7.23, -4.18, 4.28], ["Ti", -3.6, 2.07, 6.46], ["Ti", -4.78, 0.02, 4.29], ["Ti", -6.02, -6.18, 10.76], ["Ti", -7.18, -8.2, 8.69], ["Ti", -3.62, -2.08, 10.7], ["Ti", -4.81, -4.13, 8.62], ["Ti", -10.79, -2.11, 14.98], ["Ti", -12.03, -4.11, 12.87], ["Ti", -8.42, 2.14, 15.08], ["Ti", -9.6, -0.06, 12.91], ["Ti", -6.01, 6.17, 15.07], ["Ti", -7.2, 4.13, 12.94], ["Ti", -8.39, -2.03, 19.3], ["Ti", -4.78, 8.24, 12.93], ["Ti", -10.78, -2.07, 6.46], ["Ti", -7.25, -0.04, 17.28], ["Ti", -8.48, 2.02, 6.4], ["Ti", -4.86, 4.16, 17.3], ["Ti", -6.06, 6.21, 6.37], ["Ti", -7.2, 4.14, 4.24], ["Ti", -8.4, -2.02, 10.76], ["Ti", -9.64, -4.1, 8.52], ["Ti", -5.96, 2.11, 10.84], ["Ti", -7.18, -0.1, 8.57], ["Ti", 1.17, -2.07, 10.71], ["Ti", -12.04, 4.08, 12.93], ["Ti", -8.47, 10.38, 15.09], ["Ti", -9.66, 8.26, 12.88], ["Ti", -10.84, 2.08, 19.4], ["Ti", -12.04, 0.06, 17.3], ["Ti", -13.16, 2.13, 6.51], ["Ti", -9.63, 4.07, 17.17], ["Ti", -10.82, 6.16, 6.54], ["Ti", -7.19, 8.2, 17.3], ["Ti", -13.21, -2.13, 10.76], ["Ti", -14.39, -4.02, 8.58], ["Ti", -10.83, 2.04, 10.77], ["Ti", -11.97, 0.03, 8.62], ["Ti", -8.35, 6.15, 10.73], ["Ti", -9.61, 4.14, 8.57]]}, "run_times": ["relaxations with the learned potential PET-MAD, and not DFT, 4 runs (210 atoms): 21 to 36 s each on 4 vCPUs (AMD EPYC, Intel Xeon).", "PBEsol relaxation, in VASP, 4 runs (210 atoms): 601 to 2,203 s each on 32 vCPUs (AMD EPYC, Intel Xeon).", "r²SCAN single point with optical matrix elements, in VASP, 6 runs (210 atoms): 2,737 to 3,522 s each on 32 vCPUs (AMD EPYC).", "PBEsol single point with optical matrix elements, in VASP, 6 runs (210 atoms): 1,251 to 2,998 s each on 32 vCPUs (AMD EPYC).", "LDA single point with optical matrix elements, in VASP, 6 runs (210 atoms): 875 to 2,502 s each on 32 vCPUs (AMD EPYC, Intel Xeon)."]}